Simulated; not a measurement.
{"material": "Pt3Al", "space_group": "Pm-3m (221)", "method": "Plane-wave PAW DFT in our DFT code, on a perfect, fully ordered crystal, which may really be disordered, or stable only at another pressure or temperature. The main method, r²SCAN, relaxed it at 0 K within its space group, and searched its primitive cell for a lower electronic or magnetic state. Its Fermi surface is in r²SCAN, PBEsol, LAK (the meta-GGA of Lebeda, Aschebrock and Kümmel), HSE06 and r²SCAN with spin–orbit coupling, all from that structure and any moments, with no further search. Spin–orbit coupling is left out unless it's named. The interpolated bands were cut into sheets at a row of energies, for a thermal mean at 295 K, and Chambers's formula was summed over the electrons' semiclassical orbits on them, without magnetic breakdown. Except in any section on phonons, the scattering isn't calculated. Every state is assumed to have either the same mean free path λ or the same relaxation time, whose size then cancels from the weak-field Hall coefficient.", "definitions": "The Hall tensor R is that of E = (R B) × J, and is negative for electrons. Its mean is a third of its trace. The Hall density is 1/|eR|, from that mean, and counts the carriers only for a single round pocket. ρλ is the resistivity times an equal path, and its mean is that of the mean conductivity. The Hall mobility is the size of the mean R over the mean resistivity, so in an anisotropic metal it mixes directions. It's left out where the anisotropy is extreme, or puts it above the mobility for every choice of axes. The ballistic conductance is per area of the named plane. x lies along a, y in the plane of a and b, and z at right angles to both.", "tests": "Our tests, as shares of a Hall tensor's largest component (or of 0.5e-10 m³/C, if that is more), for assumed scattering: in the main method, finer meshes and sheets moved about 4,000 metals' tensors at 0 K by a median 0.3%, about one in 100 by over 10%, and the worst by 56%. Our own sum over the triangles stands in for the orbits where the usual sheets failed, where ρλ differs over tenfold between directions, or where the tensors at 0 and 295 K lie very far apart. In PBEsol, VASP with BoltzTraP2 repeated 131 cells of up to 8 atoms within a median 2.5% for equal paths and 5% for equal times, though a tenth were over about 20% off, and the worst 73%. The finer settings moved the mean transverse magnetoresistance at 100 T nm by a median 0.3% of itself and up to 20%, where it's over 0.001%. HSE06's k-mesh is twice as coarse as the others', and neither it nor the phonons' meshes were tested.", "lab_check": "Our Hall coefficients missed their lab check, which was fixed beforehand for equal paths. In 15 nonmagnetic compounds at room temperature, two of them silicides and none an aluminide, the main method's differed from the measured ones by a median 59%, with one sign wrong, and 5 of 14 elements' signs were wrong too. For equal times the compounds' differed by 57%, with no sign wrong. With the phonons' own scattering they differed by 39%, with no sign wrong, in the 14 that gave a value. Most of the measurements are of films or were read off figures, and three doubtful ones were left out. Other studies of three of our worst misses, which we looked for only afterwards, differ from those used by up to tenfold and lie nearer to ours, so these figures may overstate our errors up to twofold.", "series": ["The Al–Pt system: Hall coefficients", "Crystals in Pm-3m with 1 Al and 3 X in the primitive cell: Hall coefficients", "Crystals in Pm-3m with 3 Pt and 1 X in the primitive cell: Hall coefficients"], "doubts": ["Some of these results are doubtful; see the notes after them."], "with_the_phonons'_scattering": {"method": "The linearised Boltzmann equation was solved at 295 K, at each functional's own 0 K lattice and without spin–orbit coupling, with harmonic phonons and their couplings from density-functional perturbation theory. It leaves out thermal expansion, anharmonicity, defects and all other scattering. The mean free path is ρλ over the resistivity, averaged over three axes.", "no_result": {"r²SCAN": "Its harmonic phonons have imaginary modes, of up to 4.3i meV, beside which the scattering has no converged value.", "PBEsol": "Its harmonic phonons have imaginary modes, of up to 3.5i meV, beside which the scattering has no converged value.", "RPBE": "Its harmonic phonons have imaginary modes, of up to 4.3i meV, beside which the scattering has no converged value."}}, "Hall_coefficient_at_295_K_for_assumed_scattering_1e-10_m3_C": {"r²SCAN": {"equal_mean_free_paths": 1.96, "equal_relaxation_times": 1.9}, "PBEsol": {"equal_mean_free_paths": 1.94, "equal_relaxation_times": 1.63}, "LAK": {"equal_mean_free_paths": 2.08, "equal_relaxation_times": 2.0}, "HSE06": {"equal_mean_free_paths": 1.96, "equal_relaxation_times": 1.85}, "r²SCAN with spin–orbit coupling": {"equal_mean_free_paths": 2.17, "equal_relaxation_times": 0.891}}, "its_mean_for_equal_paths": {"sign": "All 5 methods with a value have it positive, though they share that assumption.", "range_across_methods_1e-10_m3_C": 0.23, "as_percent_of_their_mean_size": 11.0}, "from_that_mean": {"r²SCAN": {"sign": "as of holes", "Hall_density_1e22_per_cm3": 3.18, "Hall_density_per_atom": 0.468, "Hall_mobility_for_each_nm_of_path_cm2_V_s": 1.99}, "PBEsol": {"sign": "as of holes", "Hall_density_1e22_per_cm3": 3.22, "Hall_density_per_atom": 0.474, "Hall_mobility_for_each_nm_of_path_cm2_V_s": 1.94}, "LAK": {"sign": "as of holes", "Hall_density_1e22_per_cm3": 3.01, "Hall_density_per_atom": 0.443, "Hall_mobility_for_each_nm_of_path_cm2_V_s": 2.05}, "HSE06": {"sign": "as of holes", "Hall_density_1e22_per_cm3": 3.19, "Hall_density_per_atom": 0.47, "Hall_mobility_for_each_nm_of_path_cm2_V_s": 1.91}, "r²SCAN with spin–orbit coupling": {"sign": "as of holes", "Hall_density_1e22_per_cm3": 2.87, "Hall_density_per_atom": 0.423, "Hall_mobility_for_each_nm_of_path_cm2_V_s": 1.88}}, "by_band_in_r²SCAN_for_equal_paths": {"about": "The bands near the Fermi level, upwards in energy, but for those with next to no part. Two that a screw axis sticks together on a face of the zone count as one.", "bands": [{"percent_of_the_conductivity": 0.4, "part_of_the_mean_Hall_coefficient_1e-10_m3_C": 0.081}, {"percent_of_the_conductivity": 0.5, "part_of_the_mean_Hall_coefficient_1e-10_m3_C": 0.094}, {"percent_of_the_conductivity": 1.3, "part_of_the_mean_Hall_coefficient_1e-10_m3_C": 0.145}, {"percent_of_the_conductivity": 29.8, "part_of_the_mean_Hall_coefficient_1e-10_m3_C": 1.56}, {"percent_of_the_conductivity": 68.0, "part_of_the_mean_Hall_coefficient_1e-10_m3_C": 0.087}]}, "magnetoresistance": {"about": "The rise of the resistivity in a field, in % and to no finer than 0.001, for equal paths. It depends only on the field times the path. A mean is over fields and currents along x, y and z. These values have no lab check.", "transverse_mean": {"r²SCAN": {"100 T nm": 0.65, "1000 T nm": 30.0}, "PBEsol": {"100 T nm": 0.71, "1000 T nm": 30.0}, "LAK": {"100 T nm": 0.69, "1000 T nm": 31.0}, "HSE06": {"100 T nm": 0.6, "1000 T nm": 29.0}, "r²SCAN with spin–orbit coupling": {"100 T nm": 0.62, "1000 T nm": 29.0}}, "longitudinal_mean": {"r²SCAN": {"100 T nm": 0.46, "1000 T nm": 21.0}, "PBEsol": {"100 T nm": 0.53, "1000 T nm": 22.0}, "LAK": {"100 T nm": 0.51, "1000 T nm": 23.0}, "HSE06": {"100 T nm": 0.42, "1000 T nm": 21.0}, "r²SCAN with spin–orbit coupling": {"100 T nm": 0.4, "1000 T nm": 18.0}}}, "Fermi_surface": {"r²SCAN": {"rho_lambda_1e-16_ohm_m2": 9.86, "mean_speed_1e5_m_s": 4.58, "ballistic_conductance_1e15_S_m2": {"(001)": 0.773, "(110)": 0.744, "(111)": 0.763}}, "PBEsol": {"rho_lambda_1e-16_ohm_m2": 9.98, "mean_speed_1e5_m_s": 4.28, "ballistic_conductance_1e15_S_m2": {"(001)": 0.763, "(110)": 0.735, "(111)": 0.754}}, "LAK": {"rho_lambda_1e-16_ohm_m2": 10.1, "mean_speed_1e5_m_s": 4.46, "ballistic_conductance_1e15_S_m2": {"(001)": 0.754, "(110)": 0.724, "(111)": 0.745}}, "HSE06": {"rho_lambda_1e-16_ohm_m2": 10.3, "mean_speed_1e5_m_s": 5.34, "ballistic_conductance_1e15_S_m2": {"(001)": 0.737, "(110)": 0.718, "(111)": 0.736}}, "r²SCAN with spin–orbit coupling": {"rho_lambda_1e-16_ohm_m2": 11.6, "mean_speed_1e5_m_s": 3.92, "ballistic_conductance_1e15_S_m2": {"(001)": 0.662, "(110)": 0.625, "(111)": 0.657}}}, "at_0_K": {"Hall_coefficient_1e-10_m3_C": {"r²SCAN": {"equal_mean_free_paths": 1.94, "equal_relaxation_times": 1.9}}, "largest_change_of_a_component_with_finer_meshes_and_sheets_in_r²SCAN": {"equal_mean_free_paths": {"1e-10_m3_C": 0.003, "percent_of_the_largest_component": 0.2}, "equal_relaxation_times": {"1e-10_m3_C": 0.007, "percent_of_the_largest_component": 0.4}}}, "copper_calculated_likewise": {"Hall_coefficient_at_295_K_1e-10_m3_C": {"with_the_phonons'_scattering": {"r²SCAN": -0.399, "PBEsol": -0.389, "RPBE": -0.477}, "equal_mean_free_paths": {"r²SCAN": -0.357, "PBEsol": -0.358, "LAK": -0.35, "HSE06": -0.375}, "equal_relaxation_times": {"r²SCAN": -0.452, "PBEsol": -0.453, "LAK": -0.444, "HSE06": -0.472}}, "transverse_magnetoresistance_at_100_T_nm_percent": {"r²SCAN": 0.027, "PBEsol": 0.027, "LAK": 0.027, "HSE06": 0.028}}, "structure_in_r²SCAN": {"conventional_cell": {"lengths_A": [3.8903, 3.8903, 3.8903], "angles_deg": [90.0, 90.0, 90.0]}, "primitive_vectors_A": [[3.8903, 0.0, 0.0], [0.0, 3.8903, 0.0], [0.0, 0.0, 3.8903]], "fractional_sites": [["Pt", 0.0, 0.5, 0.5], ["Pt", 0.5, 0.0, 0.5], ["Pt", 0.5, 0.5, 0.0], ["Al", 0.0, 0.0, 0.0]]}, "notes_on_the_results": {"doubts": ["In HSE06 the program warned of a possible lower state, with a gap or unpaired spins, though true metals can get that warning too. None was searched for.", "Its lattice has imaginary harmonic phonons at 295 K in r²SCAN, PBEsol and RPBE, of up to 4.3i meV. Whether the real crystal keeps this structure wasn't calculated."]}, "run_times": ["r²SCAN relaxation of the crystal, with a search for lower electronic states, in our DFT code (4 atoms): 17 s on 32 vCPUs (AMD EPYC).", "r²SCAN Fermi sheets at 295 K, with their orbits in a magnetic field, in our DFT code (4 atoms): 233 s on 16 vCPUs (Intel Xeon).", "r²SCAN Fermi sheets at 0 K, with their orbits in a magnetic field, in our DFT code, 2 runs (4 atoms): 13 to 34 s each on 16 vCPUs (AMD EPYC, Intel Xeon).", "PBEsol Fermi sheets at 295 K, with their orbits in a magnetic field, in our DFT code (4 atoms): 60 s on 16 vCPUs (AMD EPYC).", "LAK Fermi sheets at 295 K, with their orbits in a magnetic field, in our DFT code (4 atoms): 99 s on 16 vCPUs (AMD EPYC 9755).", "HSE06 Fermi sheets at 295 K, with their orbits in a magnetic field, in our DFT code (4 atoms): 108 s on 16 vCPUs (Intel Xeon).", "r²SCAN with spin–orbit coupling Fermi sheets at 295 K, with their orbits in a magnetic field, in our DFT code (4 atoms): 32 s on 16 vCPUs (AMD EPYC 9R45).", "r²SCAN phonons and their Hall coefficient, in our DFT code (4 atoms): 787 s on 32 vCPUs (Intel Xeon).", "PBEsol relaxation of the crystal, with a search for lower electronic states, in our DFT code (4 atoms): 14 s on 32 vCPUs (AMD EPYC).", "PBEsol phonons and their Hall coefficient, in our DFT code (4 atoms): 649 s on 32 vCPUs (AMD EPYC 9755).", "RPBE relaxation of the crystal, with a search for lower electronic states, in our DFT code (4 atoms): 15 s on 32 vCPUs (AMD EPYC).", "RPBE phonons and their Hall coefficient, in our DFT code (4 atoms): 743 s on 32 vCPUs (AMD EPYC 9755)."]}